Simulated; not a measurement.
{"formula": "CdGa4As4Se", "space_group": "R3m", "property": "point defect", "of": {"defect": "Se vacancy"}, "method": {"name": "r²SCAN supercell at one k-point, searched from several starting structures in PBEsol, corrected for its size, and set against HSE06's band edges", "program": "VASP 6.6.1, with our DFT code for the band edges and the permittivity, and pydefect 0.10.1 for the correction", "known_error": "Seven anion vacancies' levels were 0.6 eV from measured ones on average; formation energies were 0.5 eV off for Schottky and Frenkel pairs, nearly all in halides, and a like calculation of neutral oxygen vacancies was 0.8 eV off."}, "notes": ["Charges from +2 to −2 were calculated, in a supercell of 70 atoms whose images lie 10.7 Å apart. There, at one mean-value k-point, away from Γ, VASP relaxed 13 defect structures with PBEsol, and then, with r²SCAN, the best at each charge that the defect held. A relaxation stops, often at its first step in the second functional, once it is predicted to gain under 4 meV more in the first or 8 meV in the second, and that gain is counted. One that runs out of steps may have up to 50 meV left. The size correction (after Kumagai and Oba) uses a static permittivity of 13.3 to 13.4 by axis."], "caution": "Some of these results are doubtful; see the notes after them.", "values": {"host_band_gap_eV": 1.11, "stable_charges": [0, -1], "transition_levels": [{"charges": "0/-1", "above_valence_band_eV": 0.95, "below_conduction_band_eV": 0.16}], "formation_energy_with_fermi_level_at_valence_band_top_eV": {"+2": 0.77, "0": 0.71, "-1": 1.67, "-2": 2.89}, "formation_energy_with_fermi_level_in_mid_gap_eV": 0.71, "growth_for_these_energies": {"favours_the_defect": "most", "chemical_potentials_from_elements_at_0_K_eV": {"Se": -1.53}, "in_equilibrium_with": ["the phases into which the crystal would decompose, in its place", "elemental Cd", "solid CdSe from the Materials Project"]}, "opposite_growth": {"chemical_potentials_from_elements_at_0_K_eV": {"Se": -0.64}, "in_equilibrium_with": ["the phases into which the crystal would decompose, in its place", "elemental As", "solid GaAs from the Materials Project", "solid CdSe from the Materials Project", "solid CdGa₂Se₄ from the Materials Project"], "adds_to_formation_energy_eV": 0.89}, "unpaired_electrons": {"0": 0, "-1": 1}, "capture_of_a_carrier": {"charge_before": -1, "captures": "hole", "zero_phonon_line_eV": 0.95, "relaxation_energy_eV": 0.18, "mean_phonon_energy_meV": 17, "huang_rhys_factor": 10.6, "classical_barrier_to_nonradiative_capture_eV": 0.86, "emission_peak_if_radiative_eV": 0.78, "emission_width_at_300_K_eV": 0.23}}, "structure": {"cell": {"a": 4.042, "c": 50.452}, "sites": [["Cd", "3a", 0, 0, 0], ["Ga", "3a", 0, 0, 0.1964], ["Ga", "3a", 0, 0, 0.4004], ["Ga", "3a", 0, 0, 0.5941], ["Ga", "3a", 0, 0, 0.7984], ["As", "3a", 0, 0, 0.0513], ["As", "3a", 0, 0, 0.2453], ["As", "3a", 0, 0, 0.4493], ["As", "3a", 0, 0, 0.8473], ["Se", "3a", 0, 0, 0.6422]], "relaxed_in": "r²SCAN", "starting_structure": "a calculated one from the Materials Project"}, "ground_state": {"method": "r²SCAN", "program": "our DFT code", "energy_above_hull_meV_per_atom": 24, "magnetic_order": "none"}, "notes_on_the_results": {"notes": ["Aligned by the mean electrostatic potential, HSE06's valence-band top lies 0.16 eV below r²SCAN's, and its conduction-band bottom 0.22 eV above r²SCAN's, whose gap is 0.73 eV with the supercell's settings. Unless it is said below, a deep level stays put while those edges move, so its depth changes by that edge's shift.", "No positive state was found to be stable in the gap (though the crossing (+2/0) lies only 0.03 eV inside the valence band).", "At a charge of 0, its nearest Ga (at first 2.43 Å away) moves about 0.05 Å outwards, and its 3 nearest Cd (at first 2.64 Å away) move about 0.6 Å inwards. At a charge of −1, with one unpaired electron and 34% of the atoms' spin on one Ga, its nearest Ga (at first 2.43 Å away) moves about 0.35 Å inwards, and its 3 nearest Cd (at first 2.64 Å away) move by 0.5 to 0.8 Å inwards.", "At a charge of +2 it or the atoms near it can rearrange, but the best such structure that was found misses being stable by 0.06 eV where it comes nearest: its nearest Ga (at first 2.43 Å away) moves about 0.45 Å outwards, and its 3 nearest Cd (at first 2.64 Å away) move about 0.35 Å outwards.", "These energies put the crystal 24 meV per atom above its competing phases of other formulas, which is within the functional's error, so it is taken as level with them, which narrows the chemical potentials' range or fixes them.", "At a charge of −1 the defect can capture a hole from the valence-band top, which frees 0.95 eV. The atoms then move, by 4.4 amu^½ Å in mass-weighted distance, and give 0.18 eV to phonons, so the emission peaks at 0.78 eV. By the forces that set off that motion, the phonons' mean energy is 17 meV, and so the Huang–Rhys factor is 11. That makes the band 0.13 eV wide at half its height in the cold, and 0.23 eV at 300 K. The two states' parabolas cross 0.86 eV up, which is the classical barrier to capture without light. Any error in HSE06's gap passes into these energies. Stiff modes rule the phonons' mean energy, so the Huang–Rhys factor is a lower bound. In our tests in GaN, this method's emission peaks were 0.15 to 0.9 eV too low.", "Not every starting structure settled in the search for a distortion that traps an electron at a charge of +2, so a lower state at a charge of +1 may have been missed.", "These further numbers aren't settled. At a charge of +1 the search for a trapped electron found one that is bound by 0.48 eV, but its level reached the gap's other edge, where this method can't follow it. The distortion that traps the electron costs 0.56 eV, so that its light would peak at 0.07 eV.", "At a charge of −2, where it isn't stable, the last carriers may be the band's own, which only so small a cell holds near the defect. The level (0/−1) lies inside r²SCAN's own conduction band, and would leave the gap if it moved with that edge to HSE06's.", "The remaining notes are on the crystal's structure and ground state.", "At its size, the gap in r²SCAN is typically 20 to 40% too narrow, by our tests, and can be under half the real one."]}, "run_times": {"this_property": ["Our DFT code, r²SCAN single point (10 atoms, 49 k-points): 10 s on 4 vCPUs (AMD EPYC).", "Our DFT code, HSE06 single point with band energies (10 atoms, 100 k-points, bands at 1 k-point): 60 min on 16 vCPUs (AMD EPYC).", "Our DFT code, r²SCAN single point with band energies (10 atoms, 100 k-points, bands at 4 k-points): 12 s on 4 vCPUs (AMD EPYC).", "Our DFT code, r²SCAN DFPT Γ-point phonons, permittivity and Born charges with their ground state (10 atoms, 196 k-points, further k-points of its own for the field's response): 2.5 min on 16 vCPUs (AMD EPYC).", "pydefect, finite-size charge corrections, 17 runs: 2 to 5 s each on 4 vCPUs, summing to 47 s.", "Its runs, timed or not, include those on the perfect crystal, and any on an element, but not those behind its hull of competing phases."]}}